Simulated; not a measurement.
{"material": "amorphous In₀.₇Ti₀.₃O₁N₀.₄₃ on 4H-SiC", "family": "amorphous insulators on GaN and silicon carbide", "design": {"channel": "4H-SiC", "host": "In", "guest": "Ti", "share": 0.3, "nitrogen": 0.3}, "what": "one cell of amorphous In₀.₇Ti₀.₃O₁N₀.₄₃", "formula": "In32Ti14N20O46", "method": "Quenched from the melt with the learned potential PET-MAD, which also gave the vibrations, and relaxed with its cell in r²SCAN (our DFT code). The gap with vibrations is from one snapshot, so its difference from the gap at rest is noisy. A gap is at Γ. It passes over one filled level for every 20 anions, and up to as many empty ones that are spread over fewer than ten atoms. The optical permittivity is from r²SCAN in VASP.", "check_against_measurements": {"summary": "Barriers for holes were compared with 18 photoemission values from three groups, mostly of simple oxides on GaN. A change of insulator within one group's values was 0.63 eV off, against 1.03 eV for predicting no change, but among the metal oxides alone it was hardly better than predicting no change. Barriers for electrons failed the same check (1.6 eV off, no better than no change), and oxynitrides, the interface's own dipole and the other properties are unchecked.", "properties": {"barrier for holes": {"bar": "missed, with an error in a change of 0.63 eV, where 0.5 was allowed and predicting no change gives 1.03", "least_change_taken_as_resolved": "0.65 eV"}}, "failed": {"barrier for electrons": "an error in a change of 1.63 eV, against a bar of 0.50 and 1.60 for predicting no change"}}, "caveats": ["By our own rule, a cell is partly crystallised if its cations' strongest Bragg peak is over half a perfect crystal's. Glassy ones have 0.15 to 0.4 of it, and some lie between.", "The hybrid's gaps of these glasses can miss those of real films by about 2 eV either way. Silica's is 9.9 eV against a measured 8.9 (Afanas'ev and Stesmans, 2000), and MgO's barriers on GaN are 2.3 eV for holes and 0.1 for electrons, against a measured 1.2 and 2.8 (Supardan and colleagues, 2019)."], "caution": "Some of these results are doubtful; see the notes after them.", "quench_ps": 14.1, "partly_crystallised": false, "density_g_cm3": 5.304, "optical_permittivity_zz": 5.03, "gap_ev": {"r2scan": 1.588, "hse06": 2.342, "dielectric_dependent_pbe0": 2.678, "dielectric_dependent_pbe0_with_vibrations": 2.511}, "cations": {"In": {"anions_around": 4.781, "median_bond_angstrom": 2.167}, "Ti": {"anions_around": 5.0, "median_bond_angstrom": 1.923}}, "largest_force_left_ev_angstrom": 0.045, "structure_from_learned_potential": {"lattice_angstrom": [[11.922, 0.0, 0.0], [0.0, 11.922, 0.0], [0.0, 0.0, 11.922]], "sites_fractional": [["O", 0.6285, 0.3237, 0.0813], ["O", 0.5186, 0.1885, 0.6535], ["O", 0.8418, 0.644, 0.0189], ["In", 0.7297, 0.9585, 0.8992], ["N", 0.4996, 0.2648, 0.9045], ["Ti", 0.7097, 0.275, 0.4551], ["In", 0.3456, 0.916, 0.5845], ["O", 0.2651, 0.1693, 0.955], ["Ti", 0.1352, 0.5325, 0.8237], ["Ti", 0.0037, 0.642, 0.0134], ["Ti", 0.053, 0.9028, 0.9317], ["O", 0.7784, 0.9444, 0.1329], ["N", 0.2759, 0.2105, 0.6862], ["N", 0.2331, 0.6431, 0.7421], ["O", 0.2379, 0.1719, 0.3327], ["In", 0.9644, 0.1376, 0.5323], ["In", 0.5049, 0.437, 0.9551], ["Ti", 0.954, 0.097, 0.8101], ["O", 0.8477, 0.4086, 0.0777], ["In", 0.9955, 0.1525, 0.2667], ["O", 0.0019, 0.8007, 0.0455], ["In", 0.4682, 0.6704, 0.0627], ["In", 0.0119, 0.4023, 0.1395], ["In", 0.6478, 0.4755, 0.6966], ["O", 0.2679, 0.8891, 0.7532], ["N", 0.4789, 0.4604, 0.7696], ["O", 0.8247, 0.2039, 0.1832], ["O", 0.2048, 0.886, 0.9888], ["In", 0.911, 0.3521, 0.8904], ["O", 0.9854, 0.0324, 0.3904], ["N", 0.526, 0.9472, 0.6063], ["O", 0.7483, 0.6182, 0.7817], ["In", 0.2502, 0.1626, 0.5123], ["O", 0.2226, 0.3688, 0.1054], ["N", 0.5534, 0.6442, 0.6538], ["O", 0.2263, 0.4778, 0.296], ["Ti", 0.8343, 0.0978, 0.0756], ["N", 0.3994, 0.7358, 0.9068], ["In", 0.1313, 0.3216, 0.6915], ["N", 0.6155, 0.5914, 0.9723], ["O", 0.8468, 0.7257, 0.2545], ["In", 0.7221, 0.6634, 0.1525], ["N", 0.1898, 0.9958, 0.5498], ["O", 0.8655, 0.2608, 0.4432], ["O", 0.6556, 0.3243, 0.3183], ["In", 0.2452, 0.5504, 0.1296], ["In", 0.5551, 0.7772, 0.5471], ["In", 0.6747, 0.2328, 0.9016], ["In", 0.1238, 0.6096, 0.5676], ["N", 0.4215, 0.5025, 0.1023], ["O", 0.6784, 0.083, 0.0205], ["O", 0.6798, 0.3772, 0.5588], ["In", 0.9247, 0.8734, 0.1959], ["O", 0.4554, 0.5921, 0.3497], ["In", 0.3765, 0.0679, 0.2662], ["In", 0.6045, 0.9537, 0.156], ["O", 0.0638, 0.4893, 0.6914], ["N", 0.2783, 0.5118, 0.5393], ["Ti", 0.3371, 0.5007, 0.3997], ["Ti", 0.2455, 0.7504, 0.8502], ["O", 0.3, 0.91, 0.294], ["O", 0.1651, 0.6432, 0.954], ["O", 0.5557, 0.0525, 0.2903], ["O", 0.5676, 0.8625, 0.3955], ["In", 0.4339, 0.1601, 0.0227], ["In", 0.206, 0.841, 0.1573], ["O", 0.9757, 0.0397, 0.1309], ["O", 0.4068, 0.0736, 0.4519], ["O", 0.0827, 0.7825, 0.5507], ["N", 0.4402, 0.9966, 0.092], ["O", 0.3721, 0.2246, 0.1765], ["Ti", 0.5544, 0.0261, 0.4466], ["O", 0.0671, 0.8027, 0.8218], ["In", 0.0223, 0.3835, 0.4277], ["O", 0.435, 0.0383, 0.8274], ["Ti", 0.759, 0.5508, 0.9145], ["O", 0.6878, 0.0842, 0.7845], ["N", 0.211, 0.3991, 0.8515], ["Ti", 0.2634, 0.3075, 0.257], ["O", 0.8985, 0.9673, 0.9082], ["O", 0.0392, 0.2956, 0.9978], ["O", 0.6646, 0.1269, 0.4813], ["Ti", 0.1898, 0.3018, 0.9711], ["In", 0.0887, 0.9065, 0.6747], ["O", 0.3759, 0.7679, 0.4965], ["N", 0.0723, 0.3066, 0.2706], ["In", 0.5204, 0.447, 0.2477], ["N", 0.743, 0.3953, 0.8486], ["In", 0.3843, 0.5741, 0.6658], ["O", 0.602, 0.8531, 0.8965], ["O", 0.9832, 0.2459, 0.7657], ["O", 0.574, 0.7689, 0.1682], ["O", 0.8554, 0.1763, 0.9366], ["O", 0.3229, 0.7115, 0.175], ["In", 0.1221, 0.9028, 0.4163], ["In", 0.4289, 0.9052, 0.9426], ["In", 0.5734, 0.6963, 0.823], ["In", 0.0015, 0.6485, 0.306], ["O", 0.6849, 0.5059, 0.2132], ["In", 0.4238, 0.7718, 0.3225], ["N", 0.0934, 0.2588, 0.5297], ["Ti", 0.7356, 0.3537, 0.1728], ["O", 0.987, 0.5243, 0.904], ["N", 0.0052, 0.5525, 0.4466], ["O", 0.9402, 0.0288, 0.6658], ["Ti", 0.5476, 0.062, 0.7151], ["In", 0.259, 0.0755, 0.802], ["O", 0.3923, 0.3603, 0.3525], ["N", 0.0576, 0.5749, 0.1442], ["In", 0.4152, 0.2986, 0.7465], ["N", 0.0743, 0.8144, 0.2746], ["N", 0.0901, 0.0379, 0.8412]]}, "structure_after_r2scan": {"lattice_angstrom": [[11.739, 0.205, 0.128], [0.205, 11.844, 0.035], [0.128, 0.035, 12.076]], "sites_fractional": [["O", 0.6225, 0.3294, 0.0804], ["O", 0.5215, 0.1865, 0.6563], ["O", 0.8374, 0.6466, 0.0328], ["In", 0.7286, 0.952, 0.9001], ["N", 0.5002, 0.2661, 0.9024], ["Ti", 0.7084, 0.2678, 0.4447], ["In", 0.3516, 0.9151, 0.5835], ["O", 0.2715, 0.1694, 0.9522], ["Ti", 0.1358, 0.5365, 0.8246], ["Ti", 0.0002, 0.648, 0.0169], ["Ti", 0.0548, 0.9136, 0.9391], ["O", 0.7786, 0.944, 0.1332], ["N", 0.2735, 0.2091, 0.6841], ["N", 0.235, 0.6442, 0.7418], ["O", 0.2372, 0.1707, 0.3356], ["In", 0.9678, 0.1328, 0.5317], ["In", 0.5047, 0.44, 0.9482], ["Ti", 0.9505, 0.1033, 0.8118], ["O", 0.8457, 0.41, 0.0712], ["In", 0.9783, 0.1549, 0.2697], ["O", 0.0003, 0.8047, 0.0483], ["In", 0.4687, 0.6696, 0.0622], ["In", 0.0111, 0.4034, 0.1361], ["In", 0.6466, 0.4636, 0.6916], ["O", 0.2676, 0.891, 0.7506], ["N", 0.476, 0.4564, 0.7633], ["O", 0.8205, 0.2035, 0.1761], ["O", 0.2078, 0.892, 0.9944], ["In", 0.9111, 0.3602, 0.8904], ["O", 0.9851, 0.0294, 0.3905], ["N", 0.5338, 0.9423, 0.6058], ["O", 0.7615, 0.6631, 0.8062], ["In", 0.2501, 0.1609, 0.5128], ["O", 0.2185, 0.3692, 0.1053], ["N", 0.5651, 0.6376, 0.6553], ["O", 0.22, 0.4746, 0.2991], ["Ti", 0.8328, 0.0951, 0.0689], ["N", 0.398, 0.737, 0.9065], ["In", 0.1266, 0.3239, 0.689], ["N", 0.6092, 0.5894, 0.9654], ["O", 0.8471, 0.7298, 0.2667], ["In", 0.725, 0.6645, 0.1711], ["N", 0.1898, 0.9927, 0.5475], ["O", 0.867, 0.2504, 0.426], ["O", 0.651, 0.319, 0.3121], ["In", 0.2443, 0.5507, 0.1335], ["In", 0.5703, 0.7709, 0.5465], ["In", 0.6771, 0.236, 0.8903], ["In", 0.1167, 0.6044, 0.5651], ["N", 0.4185, 0.5005, 0.0983], ["O", 0.6773, 0.0831, 0.0175], ["O", 0.6821, 0.3674, 0.5516], ["In", 0.9256, 0.8754, 0.2021], ["O", 0.4512, 0.5831, 0.3465], ["In", 0.378, 0.0663, 0.2681], ["In", 0.6035, 0.9504, 0.1527], ["O", 0.0619, 0.494, 0.6953], ["N", 0.2779, 0.5088, 0.5396], ["Ti", 0.3341, 0.493, 0.3992], ["Ti", 0.2446, 0.7511, 0.8485], ["O", 0.3038, 0.9074, 0.299], ["O", 0.1612, 0.6472, 0.9486], ["O", 0.5578, 0.0468, 0.2901], ["O", 0.5776, 0.8551, 0.3953], ["In", 0.4406, 0.1608, 0.0237], ["In", 0.2109, 0.8464, 0.161], ["O", 0.9752, 0.0391, 0.1321], ["O", 0.4096, 0.0688, 0.454], ["O", 0.0831, 0.7793, 0.5492], ["N", 0.4379, 0.9966, 0.0945], ["O", 0.3703, 0.2232, 0.1748], ["Ti", 0.56, 0.0189, 0.4444], ["O", 0.0684, 0.8155, 0.8265], ["In", 0.0185, 0.3812, 0.4226], ["O", 0.4369, 0.035, 0.8257], ["Ti", 0.7604, 0.5661, 0.9147], ["O", 0.6938, 0.0789, 0.7828], ["N", 0.2133, 0.4001, 0.851], ["Ti", 0.2571, 0.3046, 0.2566], ["O", 0.8962, 0.9777, 0.9186], ["O", 0.0407, 0.2968, 0.9944], ["O", 0.6688, 0.1198, 0.4761], ["Ti", 0.1934, 0.303, 0.9712], ["In", 0.0911, 0.9012, 0.6725], ["O", 0.3886, 0.7627, 0.501], ["N", 0.0672, 0.3035, 0.2664], ["In", 0.5147, 0.4377, 0.2383], ["N", 0.7436, 0.4092, 0.8388], ["In", 0.3873, 0.5761, 0.6586], ["O", 0.5988, 0.8518, 0.9075], ["O", 0.9787, 0.251, 0.7641], ["O", 0.5698, 0.7654, 0.1743], ["O", 0.8499, 0.1872, 0.9347], ["O", 0.3245, 0.71, 0.1773], ["In", 0.1262, 0.9004, 0.4153], ["In", 0.4205, 0.9069, 0.9471], ["In", 0.5739, 0.7005, 0.821], ["In", 0.0063, 0.6482, 0.3084], ["O", 0.6814, 0.5051, 0.2145], ["In", 0.4314, 0.7657, 0.3245], ["N", 0.0887, 0.2597, 0.5306], ["Ti", 0.7338, 0.3544, 0.1663], ["O", 0.9855, 0.5308, 0.9064], ["N", 0.9948, 0.5514, 0.4487], ["O", 0.9471, 0.0294, 0.671], ["Ti", 0.5524, 0.0574, 0.7152], ["In", 0.2575, 0.0759, 0.8008], ["O", 0.3891, 0.3513, 0.3517], ["N", 0.0575, 0.5765, 0.1443], ["In", 0.4089, 0.2969, 0.7492], ["N", 0.0781, 0.8127, 0.2766], ["N", 0.0879, 0.0493, 0.8532]]}, "notes_on_the_results": {"known_limit": "Against 12 measured cases on GaN and SiC, ten of this method's conduction edges were within about 0.8 eV, as often high as low. MgO's was about 3 eV too low, and that of an oxide of Al and Ti 1.5 eV too high. So a change in the barrier for electrons between insulators was no better than predicting none. "}, "run_times": ["r²SCAN and HSE06 on the channel's crystal in our DFT code (8 atoms): 8 s on 16 vCPUs (Intel Xeon).", "melt, quench and vibrations of the glass with PET-MAD, 6 runs (112 atoms): 2,014 to 2,406 s each on 4 vCPUs (AMD EPYC).", "r²SCAN relaxation of the glass in our DFT code, 6 runs (112 atoms): 240 to 973 s each on 16 vCPUs (AMD EPYC, Intel Xeon).", "levels of the glass in our DFT code, once with HSE06 and twice with dielectric-dependent PBE0, 6 runs (112 atoms): 362 to 804 s each on 16 vCPUs (AMD EPYC, Intel Xeon).", "melt and quench of the insulator on the channel with PET-MAD, 10 runs (293 atoms): 785 to 4,073 s each on 16 vCPUs (AMD EPYC, Intel Xeon).", "r²SCAN relaxation of the stack in our DFT code, 10 runs (389 atoms): 314 to 1,133 s each on 16 vCPUs (AMD EPYC, Intel Xeon)."]}